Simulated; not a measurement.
{"material": "amorphous Ge₁₇S₅₁Te₃₂", "family": "selector and phase-change alloys", "design": {"base": "S", "second": "Te", "second_percent": 32, "third": "Ge", "third_percent": 17, "fourth": null, "fourth_percent": 0}, "nominal_atomic_percent": {"Ge": 17.0, "S": 51.0, "Te": 32.0}, "method": "One cell of this glass, which learned potentials quenched from the melt and DFT then relaxed. One cell's values scatter about the glass's. The melts were cooled under a load, which was chosen to bring six trial glasses near their measured densities. So fast a quench leaves more disorder than a real glass has, and the composition may really crystallise or unmix. VASP then calculated the cells in r²SCAN+rVV10 at one k-point, without spin. A cell counts as relaxed if no force is over 0.15 eV/Å. A learned potential proposes how the ions follow a strain or a field, and directions in which it slides are pinned. That can leave one cell's modulus a fifth too high. The moduli are Voigt's averages, an upper bound. Neighbours are counted within 0.4 Å of the sum of their covalent radii but not across four-membered rings, and their means are over the atoms. The mean bond length averages each kind of bond's median. The formation energy is from the elements' crystals and molecules, whose runs had their own cutoff and k-meshes, with no correction. The electrons' responses are plain r²SCAN's. The spectrum is of independent electrons on a finer mesh, with the empty bands raised by HSE06's shift. Tauc's line is fitted where α is 100,000 to 400,000 per cm. The index is at 1550 nm, from that spectrum alone. The index leaves out the defects' absorption, below the Tauc gap or under 0.25 eV in r²SCAN. A nearly gapless cell's index can be a fifth from the others'.", "check_against_measurements": {"summary": "Against measurements on chalcogenide films and glasses, this method's mean error, and its root-mean-square error in a change, were: density 3% low and 4% (32 cases, and 1 with no value); Young's modulus 14% low and 20% (32 cases); index 7% high and 11% (18 cases); dielectric constant κ 4% high and 24% (8 cases, and 2 with no value); Tauc gap 22% low and 29% (27 cases). Over amorphous materials of all sorts, they were 1% high and 2% for 50 bond lengths, and 1% high and 13% for 53 coordination numbers. Between like materials the Tauc gap did no better than predicting no change. There were too few cases to judge dielectric constant κ. No formation energy or thermal conductivity was compared.", "properties": {"density": {"bar": "met", "least_change_taken_as_resolved": "10%"}, "Young's modulus": {"bar": "missed, with an error in a change of 20%, against a bar of 13% and 44% for predicting no change", "least_change_taken_as_resolved": "22%"}, "refractive index": {"bar": "missed, with an error in a change of 11%, against a bar of 3.5% and 22% for predicting no change", "least_change_taken_as_resolved": "13%"}, "mean bond length": {"bar": "missed, with an error in a change of 2.7% among films, against a bar of 2% and 22% for predicting no change", "least_change_taken_as_resolved": "4%"}, "mean coordination number": {"bar": "missed, with an error in a change of 13% (15% among films), against a bar of 10% and 69% for predicting no change", "least_change_taken_as_resolved": "17%"}}, "failed": {"Tauc gap, between like materials": "an error in a change of 29%, against a bar of 9% and 24% for predicting no change"}}, "atoms_in_the_cell": {"Ge": 17, "S": 51, "Te": 32}, "density_g_per_cm3": 3.928, "youngs_modulus_gpa": 19.818, "mean_coordination": 2.42, "mean_bond_length_angstrom": 2.388, "formation_energy_ev_per_atom": -0.084, "bulk_modulus_gpa": 16.264, "shear_modulus_gpa": 7.64, "failures": [], "structure_from_the_learned_potential": {"cubic_cell_side_angstrom": 14.319, "positions_angstrom": {"Ge": [[7.367, 12.828, 8.058], [7.61, 13.297, 1.187], [9.7, 11.204, 6.002], [7.284, 13.137, 4.608], [12.571, 14.109, 12.18], [7.935, 11.715, 13.052], [10.69, 1.959, 11.855], [1.374, 13.104, 12.775], [8.706, 8.509, 14.178], [0.334, 13.762, 9.524], [2.905, 1.247, 0.551], [9.004, 8.11, 7.333], [10.598, 5.047, 7.397], [8.943, 3.639, 9.349], [5.816, 1.242, 6.645], [3.283, 2.62, 7.041], [1.267, 3.528, 2.455]], "S": [[10.004, 1.713, 9.772], [1.25, 2.367, 4.37], [6.334, 13.145, 13.687], [13.713, 13.105, 13.794], [1.097, 11.778, 8.725], [5.757, 7.014, 11.458], [3.72, 0.574, 6.229], [11.756, 10.527, 5.912], [8.484, 5.036, 2.999], [8.174, 6.408, 13.651], [8.225, 8.733, 2.119], [7.275, 6.945, 8.155], [8.809, 3.707, 7.103], [6.223, 12.498, 2.769], [13.406, 5.156, 11.258], [1.857, 11.077, 11.953], [7.21, 9.654, 12.913], [12.935, 1.976, 11.929], [3.161, 4.657, 1.99], [9.353, 12.446, 4.185], [13.973, 5.012, 2.248], [5.382, 3.427, 6.848], [4.941, 8.486, 5.997], [6.915, 1.726, 11.823], [9.248, 11.894, 0.55], [7.1, 11.461, 9.869], [0.815, 1.941, 0.948], [12.647, 13.044, 10.234], [6.69, 0.559, 8.592], [10.446, 14.268, 12.834], [1.6, 0.302, 11.172], [2.925, 13.408, 0.013], [0.004, 6.934, 6.135], [12.509, 4.094, 6.949], [10.419, 6.875, 6.145], [4.097, 1.02, 2.421], [9.547, 12.655, 7.734], [10.784, 9.038, 13.834], [10.288, 5.415, 9.584], [13.803, 12.303, 3.022], [0.178, 0.948, 7.907], [6.152, 12.16, 6.29], [9.767, 3.665, 12.925], [8.639, 12.384, 11.001], [3.824, 2.602, 13.366], [8.229, 9.546, 5.814], [1.753, 7.889, 6.34], [7.218, 1.044, 4.918], [1.707, 3.748, 5.84], [2.697, 2.494, 9.142], [9.854, 9.263, 9.04]], "Te": [[2.909, 9.995, 0.224], [11.64, 4.242, 0.107], [4.165, 11.504, 11.262], [12.149, 9.614, 8.39], [11.578, 2.586, 4.099], [3.44, 7.749, 11.074], [11.207, 0.826, 2.04], [10.856, 1.056, 6.27], [6.833, 6.911, 2.656], [3.464, 11.937, 8.54], [1.294, 4.462, 12.074], [2.211, 7.43, 13.609], [4.917, 3.24, 2.875], [13.054, 8.482, 3.375], [6.687, 3.816, 10.595], [13.773, 5.886, 8.345], [8.512, 1.382, 1.599], [12.246, 6.865, 12.68], [0.744, 8.337, 9.554], [3.652, 9.072, 2.781], [3.704, 6.425, 5.797], [2.945, 4.937, 9.937], [3.241, 11.578, 3.912], [13.063, 13.825, 6.516], [13.084, 9.233, 11.221], [0.695, 11.374, 4.831], [1.088, 7.13, 2.614], [12.647, 10.47, 1.64], [5.562, 8.654, 8.31], [10.555, 5.868, 2.183], [5.778, 6.616, 13.899], [6.199, 2.592, 13.98]]}}, "structure_relaxed_by_dft": {"cubic_cell_side_angstrom": 14.324, "positions_angstrom": {"Ge": [[7.411, 12.82, 7.985], [7.666, 13.22, 1.1], [9.73, 11.175, 5.959], [7.345, 13.104, 4.542], [12.576, 14.063, 12.178], [7.976, 11.654, 12.944], [10.681, 1.934, 11.832], [1.395, 13.098, 12.817], [8.688, 8.456, 14.134], [0.371, 13.839, 9.57], [2.823, 1.228, 0.662], [9.005, 8.032, 7.294], [10.588, 4.961, 7.406], [8.852, 3.603, 9.351], [5.912, 1.279, 6.572], [3.416, 2.696, 7.126], [1.252, 3.573, 2.624]], "S": [[9.935, 1.682, 9.774], [1.081, 2.59, 4.657], [6.325, 12.998, 13.654], [13.707, 13.085, 13.817], [1.427, 12.104, 8.564], [5.769, 6.918, 11.344], [3.773, 0.673, 6.174], [11.791, 10.46, 5.975], [8.434, 5.184, 3.057], [8.141, 6.354, 13.644], [8.124, 8.81, 2.018], [7.217, 6.847, 7.991], [8.785, 3.644, 7.093], [6.234, 12.546, 2.7], [13.31, 5.07, 11.203], [1.904, 11.131, 11.874], [7.427, 9.553, 12.594], [12.925, 1.932, 11.887], [3.147, 4.703, 2.242], [9.39, 12.338, 4.08], [13.956, 5.069, 2.19], [5.532, 3.463, 6.824], [4.701, 8.685, 6.225], [6.735, 1.564, 11.802], [9.286, 11.784, 0.45], [7.13, 11.501, 9.823], [0.744, 1.942, 1.157], [12.736, 12.956, 10.246], [6.733, 0.547, 8.537], [10.437, 14.238, 12.825], [1.549, 0.384, 11.287], [2.885, 13.397, 0.115], [14.199, 6.884, 6.131], [12.521, 4.01, 7.004], [10.483, 6.818, 6.157], [3.884, 1.051, 2.635], [9.603, 12.656, 7.662], [10.857, 8.837, 13.993], [10.212, 5.378, 9.579], [13.807, 12.307, 3.106], [0.125, 1.168, 8.108], [6.178, 12.167, 6.223], [9.766, 3.648, 12.96], [8.631, 12.504, 10.939], [3.703, 2.669, 13.538], [8.24, 9.518, 5.812], [1.574, 7.895, 6.356], [7.337, 1.015, 4.872], [1.795, 3.916, 6.055], [3.053, 2.395, 9.265], [9.803, 9.146, 9.061]], "Te": [[3.01, 9.901, 0.188], [11.697, 4.256, 14.321], [4.228, 11.518, 11.225], [12.09, 9.619, 8.431], [11.598, 2.706, 4.056], [3.411, 7.737, 11.067], [11.275, 1.164, 1.791], [10.991, 0.854, 5.998], [6.715, 7.004, 2.608], [3.676, 12.856, 8.789], [1.154, 4.408, 12.109], [2.184, 7.374, 13.559], [4.948, 3.164, 2.86], [13.009, 8.492, 3.477], [6.676, 3.772, 10.727], [13.698, 5.835, 8.369], [8.518, 1.333, 1.553], [12.018, 6.848, 12.556], [0.662, 8.372, 9.567], [3.77, 8.973, 2.714], [3.656, 6.547, 5.889], [2.997, 4.796, 10.135], [3.293, 11.491, 3.843], [13.438, 14.091, 6.372], [13.074, 9.225, 11.32], [0.785, 11.293, 4.808], [0.97, 7.164, 2.516], [12.579, 10.517, 1.787], [5.64, 8.59, 8.449], [10.495, 5.824, 2.142], [5.726, 6.57, 13.776], [6.101, 2.411, 13.977]]}}, "run_times": ["melt and quench on a learned NEP in LAMMPS, and an anneal on PET-MAD-S 1.6, 6 runs (100 atoms): 784 to 829 s each on 4 vCPUs (Intel Xeon).", "r²SCAN+rVV10 relaxation in VASP, 6 runs (100 atoms): 1,219 to 3,280 s each on 16 vCPUs (AMD EPYC, Intel Xeon).", "r²SCAN response to a field in VASP, with no result, 2 runs: 64 to 127 s each on 16 vCPUs (AMD EPYC, Intel Xeon).", "r²SCAN+rVV10 elastic constants in VASP, 6 runs (100 atoms): 821 to 1,952 s each on 16 vCPUs (AMD EPYC, Intel Xeon).", "HSE06 levels in VASP, 4 runs (100 atoms): 162 to 355 s each on 16 vCPUs (AMD EPYC, Intel Xeon).", "r²SCAN optical spectrum in VASP, 4 runs (100 atoms): 412 to 1,522 s each on 16 vCPUs (AMD EPYC, Intel Xeon).", "r²SCAN response to a field in VASP, 2 runs (100 atoms): 2,743 to 5,727 s each on 16 vCPUs (AMD EPYC).", "r²SCAN+rVV10 force constants in VASP, 2 runs (100 atoms): 548 to 1,226 s each on 16 vCPUs (AMD EPYC, Intel Xeon)."]}